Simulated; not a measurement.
{"formula": "Rb6O2Se", "space_group": "P31m", "property": "band gap", "method": {"name": "HSE06, without phonons or spin–orbit coupling, but for the values that name the coupling", "program": "dft", "known_error": "In our tests on 150 semiconductors to which it gave 1 to 4 eV, HSE06 missed the measured gap by 0.3 eV on average, and was up to about 1 eV too narrow in ionic ones."}, "caution": "The crystal's structure or ground state is in some doubt; see the notes after the results.", "structure": {"cell": {"a": 7.327, "c": 5.838}, "sites": [["Rb", "3c", 0.2962, 0, 0], ["Rb", "3c", 0.5453, 0, 0.4549], ["O", "2b", "1/3", "2/3", 0.1616], ["Se", "1a", 0, 0, 0.5098]], "relaxed_in": "r²SCAN+rVV10", "starting_structure": "a calculated one, made by putting other elements into a structure from the Materials Project or the Crystallography Open Database and relaxing it with the learned potential PET-OMat"}, "values": {"band_gap_eV": 2.34, "gap_type": "indirect", "valence_top_at": "A", "conduction_bottom_at": "Γ", "least_direct_gap_eV": 2.49, "least_direct_gap_at": "Γ", "band_gap_with_spin_orbit_eV": 2.34}, "ground_state": {"method": "r²SCAN+rVV10", "program": "dft", "energy_above_hull_meV_per_atom": 33, "band_gap_eV": 1.6, "magnetic_order": "none"}, "notes_on_the_results": {"notes": ["Spin–orbit coupling doesn't change the gap in r²SCAN on this structure, and so is taken not to change HSE06's.", "The remaining notes are on the crystal's structure and ground state.", "The crystal's relaxation moved far from the starting structure."]}, "run_times": {"this_property": ["HSE06 single point (9 atoms, 4×4×4 k-mesh): 17 s on 16 vCPUs (Intel Xeon).", "r²SCAN single point, 2 runs (9 atoms): 6 s (4×4×4 k-mesh) and 11 s (175 k-points) on 4 vCPUs (AMD EPYC).", "r²SCAN single point with band energies, 2 runs (9 atoms, 4×4×4 k-mesh): 9 s (bands at 12 k-points) and 12 s (bands at 49 k-points) on 4 vCPUs (AMD EPYC).", "r²SCAN+SOC single point with band energies (9 atoms, 4×4×4 k-mesh, with a search for the band edges over many further k-points): 23 s on 16 vCPUs (Intel Xeon).", "Together these used 13 vCPU-minutes.", "Of these, the runs added for a study of the band edges with spin–orbit coupling (methods run: r²SCAN, r²SCAN+SOC) used 8.7 vCPU-minutes.", "A calculation may also rest on runs that weren't added for it."]}}